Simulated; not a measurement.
{"formula": "Rb3CaPb2Br9", "space_group": "P-3m1", "property": "relaxed structure and formation energy", "method": {"name": "r²SCAN+rVV10", "program": "dft"}, "notes": ["A learned potential took the relaxation's first steps, and DFT finished it. No distortion of lower symmetry was looked for, except any that an order of spins or orbitals brings, so the crystal may be unstable against one.", "The values with spin–orbit coupling rest on a further run, with no atom moved. All the others leave it out. In our tests on four compounds of Pb, formation energies lay 0.12 eV per atom below measured enthalpies on average without the coupling, and 0.03 below with it.", "The hull is built from a list of measured and predicted phases of these elements, in the same method. Most of those were relaxed by a learned potential and then loosely by DFT, which in a few left the potential's cell as it was.", "Without spin–orbit coupling, which lowers free atoms of Tl, Pb, Bi and Po, the cohesive energy is too high.", "A label such as Rb1 counts that element's sites, in the structure's order.", "The formation energy is relative to bcc Rb, fcc Ca, fcc Pb and solid Br₂.", "Our list of phases has no other structure of this formula, so none was compared.", "Without spin–orbit coupling, the gap in r²SCAN+rVV10 of a halide of Tl or Pb is typically about 10% too narrow.", "With spin–orbit coupling a gap in r²SCAN+rVV10 is usually too narrow, so it needn't be nearer the real one than the gap without."], "values": {"formation_energy_eV_per_atom": -1.635, "energy_above_hull_meV_per_atom": 78, "cohesive_energy_eV_per_atom": 3.25, "band_gap_eV": 3.29, "gap_is_direct": true, "least_direct_gap_eV": 3.29, "density_g_per_cm3": 4.05, "volume_Å3_per_atom": 39.04, "magnetic_order": "none", "formation_energy_with_spin_orbit_eV_per_atom": -1.596, "band_gap_with_spin_orbit_eV": 2.34, "least_direct_gap_with_spin_orbit_eV": 2.34, "dimensions_of_bonding": 3, "is_polar": false, "nearest_neighbours_Å": {"Ca–Br": 2.82, "Pb–Br": 2.92, "Rb–Br": 3.87}, "neighbours": {"Rb1": "12 Br (6 at 4.08 and 6 at 4.16 Å) [RbBr₁₂ cuboctahedron]", "Rb2": "12 Br (3 at 3.87, 6 at 4.09 and 3 at 4.34 Å) [RbBr₁₂ cuboctahedron]", "Ca": "6 Br at 2.82 Å [CaBr₆ octahedron]", "Pb": "6 Br (3 at 2.92 and 3 at 2.96 Å) [PbBr₆ octahedron]", "Br1": "2 Pb at 2.92 Å (180° apart) and 4 Rb (2 at 4.08 and 2 at 4.34 Å)", "Br2": "1 Ca at 2.82 Å, 1 Pb at 2.96 Å and 4 Rb (1 at 3.87, 2 at 4.09 and 1 at 4.16 Å)"}, "lowest_mixture_of_other_formulas": [{"formula": "RbPb2Br5", "space_group": "I4/mcm", "share_of_atoms": 0.533, "formation_energy_eV_per_atom": -1.324, "structure_is_from": "the Materials Project"}, {"formula": "Rb4CaBr6", "space_group": "R-3c", "share_of_atoms": 0.244, "formation_energy_eV_per_atom": -2.101, "structure_is_from": "Alexandria"}, {"formula": "RbCaBr3", "space_group": "Cmcm", "share_of_atoms": 0.222, "formation_energy_eV_per_atom": -2.219, "structure_is_by_analogy": true}], "energy_above_that_mixture_meV_per_atom": 78}, "structure": {"cell": {"a": 8.169, "c": 10.132}, "sites": [["Rb", "1a", 0, 0, 0], ["Rb", "2d", "1/3", "2/3", 0.3592], ["Ca", "1b", 0, 0, 0.5], ["Pb", "2d", "1/3", "2/3", 0.8305], ["Br", "3e", 0.5, 0, 0], ["Br", "6i", 0.164, 0.836, 0.6587]], "relaxed_in": "r²SCAN+rVV10", "before_relaxation": {"source": "a calculated one from the Alexandria database", "space_group": "P-3m1", "cell": {"a": 8.305, "c": 10.351}, "sites": [["Rb", "1a", 0, 0, 0], ["Rb", "2d", "1/3", "2/3", 0.3718], ["Ca", "1b", 0, 0, 0.5], ["Pb", "2d", "1/3", "2/3", 0.8321], ["Br", "3e", 0.5, 0, 0], ["Br", "6i", 0.1647, 0.8353, 0.6573]]}}, "notes_on_the_results": {"notes": ["Through its 6 Br, Ca shares corners with 6 Pb. Through its 6 Br, Pb shares corners with 3 Ca and 3 Pb (Pb–Br–Pb 180°). That count leaves out Rb.", "No moments survive from a start with parallel spins.", "The band gap is direct, at Γ."], "on_the_method": {"known_error": "On compounds with a large volume per atom in our tests, it missed measured formation enthalpies by 0.06 eV per atom and volumes by 1.7% on average. Its competing phases and elements may have used any of our builds. Put on one zero, their energies agreed within 0.13 meV per atom in nine of ten, but about one magnetic run in fifty ended in another state."}}, "run_times": {"relaxation_and_ground_state": ["The learned potential PET-MAD, first guess at the structure, which DFT may not use (15 atoms): 11 s on 4 vCPUs (AMD EPYC).", "r²SCAN+rVV10 single point, 2 runs (15 atoms, 18 k-points): 13 s and 19 s (spin-polarised) on 4 vCPUs (Intel Xeon).", "r²SCAN+rVV10 relaxation, 2 runs (15 atoms): 8 s (100 k-points, 2 steps) and 13 s (18 k-points, 8 steps) on 16 vCPUs (Intel Xeon).", "r²SCAN+rVV10 single point with band energies (15 atoms, 18 k-points, bands at 35 k-points): 16 s on 16 vCPUs (Intel Xeon).", "r²SCAN+rVV10 single point with band energies (15 atoms, 18 k-points, bands at 4 k-points): 16 s on 4 vCPUs (Intel Xeon).", "r²SCAN+rVV10+SOC single point with band energies, 2 runs (15 atoms, 18 k-points): 12 s (with a search for the band edges over many further k-points) and 17 s (bands at 7 k-points) on 16 vCPUs (Intel Xeon).", "Together these used 22 vCPU-minutes."]}}